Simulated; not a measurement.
{"material": "amorphous Hf₀.₈Al₀.₂O₁.₉ on monolayer MoSe₂", "family": "amorphous insulators on monolayer channels", "design": {"channel": "MoSe2", "host": "Hf", "guest": "Al", "share": 0.2, "nitrogen": 0}, "what": "one periodic stack of amorphous Hf₀.₈Al₀.₂O₁.₉ and monolayer MoSe₂, with two interfaces", "formula": "Al8Hf32Mo12H8O80Se24", "method": "A stack is periodic, with one perfect trigonal prismatic sheet of 12 formula units between the two faces of a film of the insulator. The film was melted and quenched alone by the learned potential PET-MAD, with every mass set to 25 u, and four hydrogens on each face, which extra anions balance (two H₂O in an oxide). Restraints kept it within 21 Å, the anions apart, and each hydrogen on an anion near its face. That potential, with D3's dispersion, laid the sheet on the film and set the stack's height. Then r²SCAN+rVV10 relaxed its atoms for up to about eight steps at Γ, and r²SCAN at one other k-point lined up the sheet and the film's middle by the potentials at their atoms. The insulator's edges are medians over 6 cells of the glass alone, which PET-MAD quenched and r²SCAN relaxed. They are from PBE0 with 1/ε∞ of exact exchange, in one snapshot of PET-MAD's zero-point and 300 K vibrations. The sheet is cut from the 2H crystal, as r²SCAN+rVV10 relaxes that. Its edges are the free sheet's in HSE06, each moved as spin–orbit coupling moves r²SCAN's. The code is our DFT code, but for the crystal, the spin–orbit shifts and the glass's ε∞, which are VASP's.", "check_against_measurements": {"summary": "This method failed its check, against 20 barriers for holes by photoemission on MoS₂ and WS₂ of one or more layers. A change of insulator was 1.31 eV off (root mean square), where 0.5 was allowed and predicting no change gives 1.28. The values were 1.0 eV off, and the worst, one each of TiO₂ and ZnO, 2.5 eV. Three changes of channel on silica were 0.95 eV off, against 0.57. Six conduction edges by internal photoemission were from 0.4 eV too low to 1.4 eV too high. These figures are from before hydrogen was tethered to the anions in the melt. The channel's gap, which the barrier for electrons subtracts, is unchecked, as are the density, the permittivity and the bonds.", "properties": {}}, "caveats": ["The barriers rest on the dipoles of the film's faces, which the potential and the assumed amount of hydrogen set, and the standard errors leave that out. The potential feels no long-range field, and nothing keeps a film unpolarised. So a stack's barriers are for the film's middle, between faces whose own can differ by 2 eV. An insulator that is grown on a sheet may meet it quite differently, and its screening of the sheet's gap isn't included.", "A stack has a gap if r²SCAN gives it over 0.3 eV at its one k-point. The others are averaged in, and the mean is unsound if they are the majority.", "By our own rule, a cell is partly crystallised if its cations' strongest Bragg peak is over half a perfect crystal's. Glassy ones have 0.15 to 0.4 of it, and some lie between.", "The hybrid's gaps of these glasses can miss those of real films by about 2 eV either way. Silica's is 9.9 eV against a measured 8.9 (Afanas'ev and Stesmans, 2000).", "The quick quench leaves defects in some films, such as molecules of water, or silicon with under four anions."], "this_stack": {"electron_barrier_ev": 1.471, "hole_barrier_ev": 3.12, "r2scan_gap_at_one_k_point_ev": 1.999}, "mean_of_all_stacks": {"electron_barrier_ev": 1.876, "hole_barrier_ev": 2.715, "percent_with_a_gap": 100.0}, "partly_crystallised": false, "strongest_bragg_peak_of_the_cations": 0.264, "closest_pair_across_without_hydrogen": {"atoms": "Se–O", "angstrom": 3.01}, "hydrogens_on_no_anion": 0, "oxygens_with_two_or_more_hydrogens": 1, "quench_ps": 13.8, "structure_from_learned_potential": {"lattice_angstrom": [[11.46, 0.0, 0.0], [-5.73, 9.924, 0.0], [0.0, 0.0, 22.793]], "sites_fractional": [["Mo", 0.1739, 0.6735, 0.0643], ["Se", 0.8415, 0.3385, 0.991], ["Se", 0.8403, 0.3411, 0.1365], ["Mo", 0.3409, 0.0062, 0.0645], ["Se", 0.0089, 0.6745, 0.9909], ["Se", 0.0063, 0.6724, 0.1365], ["Mo", 0.1741, 0.1741, 0.0653], ["Se", 0.8412, 0.8419, 0.9912], ["Se", 0.8399, 0.8395, 0.1368], ["Mo", 0.341, 0.5093, 0.0639], ["Se", 0.0088, 0.1735, 0.9925], ["Se", 0.0075, 0.1739, 0.1383], ["Mo", 0.5081, 0.8419, 0.0644], ["Se", 0.1728, 0.5062, 0.9915], ["Se", 0.174, 0.5072, 0.1372], ["Mo", 0.5081, 0.3407, 0.0626], ["Se", 0.1731, 0.0061, 0.9931], ["Se", 0.1731, 0.0055, 0.1368], ["Mo", 0.6748, 0.6749, 0.0633], ["Se", 0.3396, 0.3421, 0.9924], ["Se", 0.3441, 0.3438, 0.135], ["Mo", 0.8411, 0.0077, 0.0648], ["Se", 0.5077, 0.6754, 0.991], ["Se", 0.5077, 0.6754, 0.1358], ["Mo", 0.6741, 0.1739, 0.0641], ["Se", 0.341, 0.8403, 0.9916], ["Se", 0.3403, 0.84, 0.1372], ["Mo", 0.8422, 0.5068, 0.0626], ["Se", 0.5069, 0.1723, 0.9909], ["Se", 0.5069, 0.1749, 0.1365], ["Mo", 0.006, 0.8387, 0.0642], ["Se", 0.6748, 0.5081, 0.99], ["Se", 0.6756, 0.5062, 0.1338], ["Mo", 0.0073, 0.3395, 0.0647], ["Se", 0.6752, 0.0079, 0.9917], ["Se", 0.6742, 0.0084, 0.1373], ["Hf", 0.0383, 0.5009, 0.6914], ["O", 0.4236, 0.5987, 0.7095], ["Hf", 0.4462, 0.1617, 0.696], ["Hf", 0.2878, 0.5866, 0.7737], ["O", 0.239, 0.6872, 0.7046], ["O", 0.9513, 0.2186, 0.8651], ["O", 0.5298, 0.1154, 0.3868], ["O", 0.7579, 0.3141, 0.4304], ["O", 0.1031, 0.7283, 0.292], ["Hf", 0.9292, 0.6294, 0.3282], ["Al", 0.1655, 0.1074, 0.3033], ["O", 0.9144, 0.4451, 0.351], ["O", 0.3553, 0.8302, 0.6097], ["O", 0.2668, 0.9717, 0.6773], ["O", 0.8707, 0.2222, 0.7447], ["Hf", 0.0374, 0.2874, 0.7901], ["O", 0.1178, 0.5196, 0.4985], ["Hf", 0.0177, 0.9483, 0.5845], ["O", 0.626, 0.678, 0.7998], ["O", 0.2553, 0.0213, 0.322], ["O", 0.032, 0.8099, 0.7421], ["Hf", 0.5436, 0.4929, 0.328], ["Hf", 0.3792, 0.1605, 0.5307], ["Hf", 0.979, 0.4, 0.4297], ["Hf", 0.6882, 0.0693, 0.7407], ["O", 0.6738, 0.9862, 0.8188], ["O", 0.6584, 0.6039, 0.4871], ["Hf", 0.6978, 0.3115, 0.3453], ["O", 0.7069, 0.0238, 0.5355], ["O", 0.3116, 0.1149, 0.7637], ["O", 0.7658, 0.8489, 0.4496], ["O", 0.0916, 0.3102, 0.5816], ["Al", 0.2521, 0.8611, 0.3193], ["O", 0.6308, 0.8628, 0.7255], ["O", 0.249, 0.4122, 0.8124], ["Al", 0.1928, 0.1937, 0.4396], ["O", 0.415, 0.8993, 0.3019], ["O", 0.227, 0.1904, 0.2383], ["O", 0.7657, 0.0404, 0.6474], ["O", 0.3755, 0.4659, 0.29], ["O", 0.1499, 0.3333, 0.4397], ["O", 0.6108, 0.3737, 0.6878], ["O", 0.5498, 0.7901, 0.611], ["Hf", 0.2711, 0.6965, 0.443], ["O", 0.4693, 0.0334, 0.5269], ["O", 0.1767, 0.5452, 0.3858], ["O", 0.0743, 0.3147, 0.2956], ["O", 0.9677, 0.7828, 0.3898], ["O", 0.2354, 0.8336, 0.3975], ["Hf", 0.7259, 0.4694, 0.4705], ["O", 0.9321, 0.9009, 0.6708], ["O", 0.1089, 0.1589, 0.766], ["Al", 0.3902, 0.1398, 0.3696], ["O", 0.923, 0.1973, 0.3937], ["O", 0.0345, 0.0352, 0.4394], ["O", 0.1835, 0.7744, 0.5001], ["Al", 0.9128, 0.7211, 0.6865], ["O", 0.9876, 0.0268, 0.31], ["Hf", 0.3155, 0.2746, 0.8044], ["O", 0.6246, 0.598, 0.2472], ["O", 0.7396, 0.9499, 0.3276], ["O", 0.9617, 0.7865, 0.5106], ["O", 0.7998, 0.8142, 0.5773], ["Hf", 0.7273, 0.8391, 0.6559], ["Hf", 0.1249, 0.8961, 0.4515], ["O", 0.5037, 0.2951, 0.3339], ["O", 0.9502, 0.0649, 0.5461], ["Hf", 0.8986, 0.1522, 0.3115], ["O", 0.2887, 0.2773, 0.5078], ["O", 0.5127, 0.4119, 0.8018], ["Hf", 0.8419, 0.8478, 0.3515], ["O", 0.1394, 0.111, 0.642], ["Hf", 0.3593, 0.658, 0.6361], ["O", 0.5664, 0.2922, 0.4937], ["Al", 0.2134, 0.808, 0.6512], ["O", 0.3705, 0.3388, 0.7053], ["O", 0.4305, 0.4912, 0.4001], ["O", 0.076, 0.4921, 0.7796], ["O", 0.9006, 0.3477, 0.6405], ["O", 0.2326, 0.2284, 0.362], ["O", 0.1463, 0.3967, 0.6972], ["O", 0.0472, 0.7731, 0.62], ["O", 0.7279, 0.6647, 0.688], ["O", 0.2854, 0.1957, 0.8812], ["O", 0.931, 0.5457, 0.464], ["O", 0.4174, 0.731, 0.8203], ["Hf", 0.0271, 0.6323, 0.5441], ["O", 0.1844, 0.0008, 0.5351], ["Hf", 0.7473, 0.3877, 0.6285], ["Hf", 0.5446, 0.6725, 0.4358], ["O", 0.849, 0.7345, 0.2886], ["O", 0.6442, 0.6905, 0.3593], ["Hf", 0.5745, 0.9697, 0.3523], ["O", 0.7496, 0.4629, 0.2789], ["O", 0.2953, 0.1, 0.4368], ["O", 0.5496, 0.0639, 0.6729], ["O", 0.4263, 0.2072, 0.6118], ["O", 0.1317, 0.5983, 0.6115], ["O", 0.5805, 0.1656, 0.7667], ["O", 0.6984, 0.2171, 0.5782], ["O", 0.3401, 0.4878, 0.5986], ["Hf", 0.2311, 0.4094, 0.3484], ["Hf", 0.1238, 0.0024, 0.722], ["Hf", 0.8782, 0.19, 0.5857], ["O", 0.892, 0.5512, 0.683], ["O", 0.7125, 0.4987, 0.384], ["Hf", 0.5543, 0.9788, 0.5965], ["Hf", 0.6504, 0.1519, 0.4855], ["O", 0.4653, 0.7889, 0.4052], ["O", 0.7254, 0.167, 0.306], ["Al", 0.5882, 0.814, 0.8006], ["Hf", 0.863, 0.0589, 0.4649], ["Hf", 0.2305, 0.4247, 0.519], ["O", 0.6826, 0.0345, 0.4302], ["Hf", 0.5534, 0.5081, 0.7277], ["O", 0.3783, 0.6196, 0.4915], ["O", 0.8098, 0.5141, 0.5614], ["Al", 0.7961, 0.7598, 0.5069], ["O", 0.8859, 0.2481, 0.4982], ["Hf", 0.2237, 0.3129, 0.6479], ["H", 0.5799, 0.6413, 0.2289], ["H", 0.2753, 0.287, 0.2429], ["H", 0.7446, 0.4523, 0.2368], ["H", 0.7261, 0.6667, 0.2574], ["H", 0.8596, 0.1446, 0.8679], ["H", 0.6069, 0.6237, 0.8346], ["H", 0.5845, 0.2019, 0.8051], ["H", 0.2446, 0.1096, 0.9003]]}, "structure_after_r2scan": {"lattice_angstrom": [[11.46, 0.0, 0.0], [-5.73, 9.924, 0.0], [0.0, 0.0, 22.793]], "sites_fractional": [["Mo", 0.2088, 0.68, 0.0616], ["Se", 0.8755, 0.3454, 0.988], ["Se", 0.8758, 0.3463, 0.1345], ["Mo", 0.3757, 0.0123, 0.0624], ["Se", 0.0427, 0.6802, 0.9884], ["Se", 0.0415, 0.6782, 0.1348], ["Mo", 0.2091, 0.1803, 0.0627], ["Se", 0.8757, 0.8467, 0.9887], ["Se", 0.8744, 0.8461, 0.135], ["Mo", 0.3752, 0.5138, 0.0614], ["Se", 0.0437, 0.1793, 0.989], ["Se", 0.0411, 0.1797, 0.1349], ["Mo", 0.542, 0.8478, 0.0615], ["Se", 0.2082, 0.5129, 0.9883], ["Se", 0.208, 0.5125, 0.1345], ["Mo", 0.5422, 0.3464, 0.0613], ["Se", 0.2078, 0.0113, 0.991], ["Se", 0.208, 0.0118, 0.1352], ["Mo", 0.7091, 0.6802, 0.0612], ["Se", 0.3753, 0.3474, 0.9893], ["Se", 0.3774, 0.3487, 0.1341], ["Mo", 0.8756, 0.0133, 0.0617], ["Se", 0.5421, 0.6808, 0.9884], ["Se", 0.5418, 0.6811, 0.1335], ["Mo", 0.7088, 0.1803, 0.0615], ["Se", 0.3754, 0.8469, 0.9886], ["Se", 0.375, 0.8458, 0.1351], ["Mo", 0.8768, 0.5126, 0.0607], ["Se", 0.5411, 0.179, 0.9887], ["Se", 0.5423, 0.1803, 0.135], ["Mo", 0.0405, 0.8445, 0.0623], ["Se", 0.709, 0.513, 0.9881], ["Se", 0.7111, 0.5128, 0.1328], ["Mo", 0.0416, 0.3455, 0.0613], ["Se", 0.7093, 0.0139, 0.9886], ["Se", 0.7092, 0.0143, 0.1348], ["Hf", 0.0285, 0.5011, 0.6931], ["O", 0.4153, 0.5985, 0.7114], ["Hf", 0.4373, 0.1572, 0.6964], ["Hf", 0.2797, 0.5894, 0.7753], ["O", 0.2315, 0.6859, 0.7058], ["O", 0.9376, 0.2073, 0.8629], ["O", 0.5207, 0.1139, 0.3883], ["O", 0.748, 0.3126, 0.4308], ["O", 0.0958, 0.7264, 0.2929], ["Hf", 0.9218, 0.625, 0.3278], ["Al", 0.157, 0.1083, 0.3045], ["O", 0.9068, 0.4433, 0.3537], ["O", 0.3475, 0.8286, 0.6103], ["O", 0.2556, 0.9659, 0.6775], ["O", 0.864, 0.2276, 0.7434], ["Hf", 0.0287, 0.2885, 0.7903], ["O", 0.1069, 0.5183, 0.5012], ["Hf", 0.0081, 0.9487, 0.5845], ["O", 0.6208, 0.6798, 0.7999], ["O", 0.2464, 0.0212, 0.323], ["O", 0.0188, 0.809, 0.7431], ["Hf", 0.5246, 0.4879, 0.3332], ["Hf", 0.3692, 0.1592, 0.5315], ["Hf", 0.9683, 0.3975, 0.4318], ["Hf", 0.6826, 0.071, 0.7405], ["O", 0.6725, 0.9886, 0.8181], ["O", 0.6488, 0.6021, 0.4874], ["Hf", 0.6913, 0.3112, 0.3445], ["O", 0.6965, 0.0223, 0.5364], ["O", 0.3034, 0.1163, 0.7624], ["O", 0.7565, 0.8476, 0.4507], ["O", 0.0819, 0.3084, 0.5831], ["Al", 0.2432, 0.8609, 0.3201], ["O", 0.6211, 0.8623, 0.7254], ["O", 0.2394, 0.4128, 0.8123], ["Al", 0.1839, 0.1941, 0.4406], ["O", 0.4062, 0.8989, 0.3037], ["O", 0.218, 0.1886, 0.2392], ["O", 0.7589, 0.0416, 0.6487], ["O", 0.3638, 0.4714, 0.2932], ["O", 0.1381, 0.3318, 0.4417], ["O", 0.6011, 0.3711, 0.6883], ["O", 0.5424, 0.7893, 0.6115], ["Hf", 0.2614, 0.6967, 0.445], ["O", 0.4587, 0.0319, 0.5273], ["O", 0.1665, 0.5452, 0.3885], ["O", 0.0636, 0.3114, 0.297], ["O", 0.958, 0.7813, 0.3898], ["O", 0.2257, 0.8326, 0.3983], ["Hf", 0.7153, 0.4676, 0.4701], ["O", 0.9233, 0.9027, 0.6712], ["O", 0.1019, 0.1634, 0.7619], ["Al", 0.3825, 0.1385, 0.3701], ["O", 0.9131, 0.1948, 0.3949], ["O", 0.0264, 0.0352, 0.4414], ["O", 0.1723, 0.7739, 0.5012], ["Al", 0.902, 0.7203, 0.6867], ["O", 0.9786, 0.0238, 0.3124], ["Hf", 0.3052, 0.2758, 0.8032], ["O", 0.6137, 0.5715, 0.2503], ["O", 0.7301, 0.9461, 0.3294], ["O", 0.9516, 0.785, 0.5106], ["O", 0.7898, 0.8128, 0.5777], ["Hf", 0.7198, 0.8399, 0.6566], ["Hf", 0.1151, 0.8957, 0.4513], ["O", 0.4967, 0.2943, 0.3343], ["O", 0.9403, 0.0651, 0.5473], ["Hf", 0.8888, 0.1483, 0.3129], ["O", 0.2795, 0.277, 0.5086], ["O", 0.5031, 0.411, 0.8024], ["Hf", 0.8301, 0.8414, 0.3512], ["O", 0.1316, 0.1092, 0.6418], ["Hf", 0.3545, 0.658, 0.6377], ["O", 0.5557, 0.2905, 0.4935], ["Al", 0.2014, 0.8017, 0.6497], ["O", 0.3618, 0.3424, 0.7057], ["O", 0.4166, 0.4895, 0.4048], ["O", 0.0666, 0.4928, 0.781], ["O", 0.8943, 0.352, 0.6388], ["O", 0.2242, 0.2301, 0.3633], ["O", 0.135, 0.3969, 0.6979], ["O", 0.0338, 0.773, 0.6203], ["O", 0.7183, 0.6643, 0.6877], ["O", 0.2602, 0.1881, 0.878], ["O", 0.9204, 0.5442, 0.4643], ["O", 0.4121, 0.7343, 0.8207], ["Hf", 0.015, 0.6316, 0.5444], ["O", 0.175, 0.9997, 0.5354], ["Hf", 0.7386, 0.3883, 0.6288], ["Hf", 0.5341, 0.6732, 0.4383], ["O", 0.8344, 0.7252, 0.2889], ["O", 0.6307, 0.6864, 0.3614], ["Hf", 0.5664, 0.969, 0.3531], ["O", 0.7676, 0.4542, 0.2751], ["O", 0.2866, 0.1, 0.4371], ["O", 0.54, 0.0601, 0.6737], ["O", 0.4154, 0.2045, 0.6127], ["O", 0.1212, 0.6059, 0.6138], ["O", 0.5729, 0.1647, 0.7673], ["O", 0.6873, 0.2151, 0.5796], ["O", 0.329, 0.4855, 0.6005], ["Hf", 0.2176, 0.4094, 0.3499], ["Hf", 0.115, 0.0004, 0.7218], ["Hf", 0.8682, 0.1903, 0.5866], ["O", 0.8808, 0.5503, 0.6838], ["O", 0.7033, 0.4973, 0.3832], ["Hf", 0.5441, 0.9777, 0.5965], ["Hf", 0.6397, 0.15, 0.4855], ["O", 0.4554, 0.7891, 0.4078], ["O", 0.7153, 0.1618, 0.3087], ["Al", 0.5825, 0.8155, 0.8008], ["Hf", 0.8535, 0.0571, 0.4657], ["Hf", 0.2207, 0.4239, 0.5207], ["O", 0.6732, 0.0326, 0.4312], ["Hf", 0.5452, 0.5069, 0.7286], ["O", 0.3682, 0.6203, 0.4944], ["O", 0.7981, 0.5126, 0.5613], ["Al", 0.7864, 0.7576, 0.5075], ["O", 0.8742, 0.2461, 0.4993], ["Hf", 0.2113, 0.3105, 0.6499], ["H", 0.5645, 0.604, 0.2272], ["H", 0.2487, 0.2836, 0.2386], ["H", 0.7251, 0.4624, 0.2399], ["H", 0.7153, 0.6492, 0.2602], ["H", 0.8456, 0.1324, 0.8645], ["H", 0.6074, 0.6289, 0.8355], ["H", 0.5774, 0.2013, 0.8058], ["H", 0.2308, 0.1042, 0.898]]}, "definitions": "The barrier for holes is the channel's valence edge less the insulator's, and that for electrons is the insulator's conduction edge less the channel's. By our own rule, the glass's valence edge passes over one filled level for every 20 anions, which in oxides usually puts it 0.2 to 0.7 eV under the highest, and with nitrogen can put it further. Its conduction edge passes over up to as many empty levels that are spread over fewer than ten atoms.", "run_times": ["r²SCAN and HSE06 on the channel in our DFT code, 2 runs (3 to 12 atoms): 10 to 58 s each on 16 vCPUs (AMD EPYC).", "melt, quench and vibrations of the glass with PET-MAD, 6 runs (116 atoms): 1,861 to 2,797 s each on 4 vCPUs (AMD EPYC).", "r²SCAN relaxation of the glass in our DFT code, 6 runs (116 atoms): 190 to 754 s each on 16 vCPUs (AMD EPYC, Intel Xeon).", "levels of the glass in our DFT code, once with HSE06 and twice with dielectric-dependent PBE0, 6 runs (116 atoms): 586 to 992 s each on 16 vCPUs (AMD EPYC, Intel Xeon).", "melt and quench of the film with PET-MAD, 16 runs (128 atoms): 2,129 to 2,770 s each on 4 vCPUs (AMD EPYC).", "relaxation of the sheet on the film with PET-MAD and D3, 16 runs (164 atoms): 419 to 1,686 s each on 4 vCPUs (AMD EPYC).", "r²SCAN+rVV10 relaxation of the stack in our DFT code, 16 runs (164 atoms): 115 to 272 s each on 16 vCPUs (AMD EPYC)."]}